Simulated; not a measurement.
{"subject": "Segregation of Mo to the coincidence interface of Ir(111) with Ti-terminated TiN(111)", "series": ["Guests at the coincidence interface of Ir(111) with Ti-terminated TiN(111), in which the guest changes", "Mo at the interfaces of Ir (fcc), in which the other material or the faces that meet changes"], "method": "Plane-wave PAW r²SCAN, at a cutoff of 570 eV, with no spin–orbit coupling, zero-point energy or entropy. The periodic cell has 187 sites and one guest for every 1.02 nm² of the interface, 10.9 Å from its images. Its size is fixed, and its second interface, whose atoms are held, is 13.4 Å away across the Ir. The learned potential PET-MAD proposed forms at the interface from 27 starts. r²SCAN relaxed 7 of those forms, mostly the likeliest to be lowest. The perfect crystal, in a cell of 108 sites, was searched likewise. The starts had the guest both on sites and in holes, and an atom that it replaces goes to the perfect crystal. A guest beside a vacancy wasn't tried, and a large one may lie lower there. Nor was it tried on the sites of the TiN or inside that, where it may lie lower. Relaxations ran to 0.015 eV/Å, looser than the program's default, on 4 k-points with a Gaussian smearing of 0.25 eV. Each energy is a single point on 25 k-points, at a smearing of 0.15 eV, with a search for lower electronic states, extrapolated to no smearing. In those the program solves a few k-points and interpolates to the rest, which isn't its default, and the search's trials take a coarser mesh. The other cells' meshes are about as dense. The other methods are such single points on r²SCAN's lowest structures, scaled to their own volume of Ir: PBEsol (480 eV, lengths × 0.9959) and RPBE (480 eV, lengths × 1.011). Neighbours are an element's atoms up to 1.25 times as far as its nearest. A segregation energy is a form's energy less that of the guest's lowest form in the perfect crystal, so a negative one means that the interface binds it. Whether the guest would dissolve or precipitate isn't tested.", "known_errors": "In our tests on 6 cases at interfaces, twice the area moved the lowest segregation energy by 0.04 eV on average (8% of the mean size, and at most 0.11 eV), and the change in the work of separation by 0.07 eV on average (8% of the mean size, and at most 0.18 eV). Harder searches on other potentials found a form over 0.05 eV lower, in the bulk or at the interface, in none of 20 random cases, and on the faces in 4 of 20. None of those tests had a compound wire or SiO2. ", "lab_check": "Too few measurements could be compared to pass or fail our segregation energies at interfaces. Against the only one, a loosely measured enthalpy at Al's interface with Al₂O₃, r²SCAN bound the guest too weakly, by 57% of the measured size.", "clean_interface": {"method": "r²SCAN", "surface_cells_of_wire_and_partner": [16, 13], "angle_between_their_shortest_lattice_vectors_deg": 13.9, "wire_strain_percent": 0, "partner_principal_strains_percent": [0.8, 0.8], "wire_thickness_A": 13.4, "partner_thickness_A": 9.4, "wire_atoms_in_a_full_layer": 16, "wire_atoms_added_at_the_interface": 0, "wires_outer_layers": [{"atoms": 16, "spacing_from_the_partners_first_layer_A": 2.2}], "pairs_across_the_interface": {"Ir-N": {"shortest_A": 3.36}, "Ir-Ti": {"shortest_A": 2.41, "within_3.61_A": {"pairs_per_nm2": 46.9, "mean_A": 2.88}}}, "work_of_separation_J_m2": 5.85, "work_of_parting_one_layer_within_the_wire_J_m2": 3.65, "found_by": "learned potentials' searches over translations and the number of the wire's atoms, with the lowest forms relaxed in r²SCAN. The orientation and termination were chosen, and the interface was kept sharp."}, "in_the_perfect_crystal": [{"form": "in place of Ir", "r²SCAN": {"site_without_the_guest": {"neighbours": "12 Ir at a mean 2.72 Å", "Voronoi_volume_A3": 14.2}, "guest_to_neighbours_A": {"Ir": [2.7, 2.7, 2.7, 2.7, 2.7, 2.7, 2.7, 2.7, 2.7, 2.7, 2.7, 2.7]}, "guest_Voronoi_volume_A3": 14.0, "largest_move_of_the_host_A": 0.03, "guest_Bader_charge_e": 1.23, "guest_Hirshfeld_moment_muB": 0.0}, "PBEsol": {"guest_Hirshfeld_moment_muB": 0.0}, "RPBE": {"guest_Hirshfeld_moment_muB": 0.0}}], "at_the_interface": [{"form": "in place of Ir, 3.4 Å from the plane", "such_places_per_nm2": 2.93, "r²SCAN": {"site_without_the_guest": {"neighbours": "12 Ir at a mean 2.73 Å", "Voronoi_volume_A3": 14.3}, "guest_to_neighbours_A": {"Ir": [2.68, 2.68, 2.69, 2.69, 2.69, 2.71, 2.71, 2.72, 2.72, 2.73, 2.78, 2.78]}, "guest_Voronoi_volume_A3": 14.2, "largest_move_of_the_host_A": 0.03, "guest_Bader_charge_e": 1.2, "guest_Hirshfeld_moment_muB": 0.0, "segregation_energy_eV": 0.21}, "PBEsol": {"guest_Hirshfeld_moment_muB": 0.0}, "RPBE": {"guest_Hirshfeld_moment_muB": 0.0}}, {"form": "in place of Ir, 3.4 Å from the plane", "such_places_per_nm2": 2.93, "r²SCAN": {"site_without_the_guest": {"neighbours": "12 Ir at a mean 2.73 Å", "Voronoi_volume_A3": 14.4}, "guest_to_neighbours_A": {"Ir": [2.68, 2.69, 2.69, 2.7, 2.71, 2.72, 2.72, 2.73, 2.74, 2.74, 2.76, 2.78]}, "guest_Voronoi_volume_A3": 14.3, "largest_move_of_the_host_A": 0.03, "guest_Bader_charge_e": 1.2, "guest_Hirshfeld_moment_muB": 0.0, "segregation_energy_eV": 0.22}}, {"form": "in place of Ir, 3.4 Å from the plane", "such_places_per_nm2": 2.93, "r²SCAN": {"site_without_the_guest": {"neighbours": "12 Ir at a mean 2.74 Å", "Voronoi_volume_A3": 14.5}, "guest_to_neighbours_A": {"Ir": [2.68, 2.69, 2.7, 2.71, 2.71, 2.72, 2.73, 2.73, 2.74, 2.74, 2.75, 2.78]}, "guest_Voronoi_volume_A3": 14.3, "largest_move_of_the_host_A": 0.03, "guest_Bader_charge_e": 1.2, "guest_Hirshfeld_moment_muB": 0.0, "segregation_energy_eV": 0.27}}, {"form": "in place of Ir, 3.4 Å from the plane", "such_places_per_nm2": 2.93, "r²SCAN": {"site_without_the_guest": {"neighbours": "12 Ir at a mean 2.72 Å", "Voronoi_volume_A3": 14.3}, "guest_to_neighbours_A": {"Ir": [2.66, 2.68, 2.68, 2.7, 2.7, 2.71, 2.72, 2.72, 2.73, 2.74, 2.75, 2.79]}, "guest_Voronoi_volume_A3": 14.1, "largest_move_of_the_host_A": 0.04, "guest_Bader_charge_e": 1.2, "guest_Hirshfeld_moment_muB": 0.0, "segregation_energy_eV": 0.27}}, {"form": "in place of Ir, 3.4 Å from the plane", "such_places_per_nm2": 2.93, "r²SCAN": {"site_without_the_guest": {"neighbours": "12 Ir at a mean 2.72 Å", "Voronoi_volume_A3": 14.3}, "guest_to_neighbours_A": {"Ir": [2.67, 2.68, 2.68, 2.7, 2.71, 2.71, 2.71, 2.72, 2.73, 2.73, 2.74, 2.75]}, "guest_Voronoi_volume_A3": 14.1, "largest_move_of_the_host_A": 0.04, "guest_Bader_charge_e": 1.2, "guest_Hirshfeld_moment_muB": 0.0, "segregation_energy_eV": 0.27}}, {"form": "in place of Ir, 3.4 Å from the plane (the tightest site)", "such_places_per_nm2": 0.98, "r²SCAN": {"site_without_the_guest": {"neighbours": "12 Ir at a mean 2.71 Å", "Voronoi_volume_A3": 14.0}, "guest_to_neighbours_A": {"Ir": [2.67, 2.67, 2.68, 2.68, 2.69, 2.69, 2.71, 2.71, 2.71, 2.73, 2.73, 2.73]}, "guest_Voronoi_volume_A3": 13.9, "largest_move_of_the_host_A": 0.03, "guest_Bader_charge_e": 1.2, "guest_Hirshfeld_moment_muB": 0.0, "segregation_energy_eV": 0.27}}, {"form": "in place of Ir, 1.1 Å from the plane (the roomiest site)", "such_places_per_nm2": 2.93, "r²SCAN": {"site_without_the_guest": {"neighbours": "2 Ti at a mean 2.67 Å, 9 Ir at a mean 2.74 Å and 3 N at a mean 3.92 Å", "Voronoi_volume_A3": 14.8}, "guest_to_neighbours_A": {"Ir": [2.63, 2.64, 2.65, 2.66, 2.67, 2.71, 2.74, 2.76, 2.79], "Ti": [2.69, 2.96], "N": [3.61, 4.19, 4.32, 4.51]}, "guest_Voronoi_volume_A3": 14.7, "largest_move_of_the_host_A": 0.06, "guest_Bader_charge_e": 0.74, "guest_Hirshfeld_moment_muB": 0.0, "segregation_energy_eV": 1.27}}], "lowest_form": {"segregation_energy_eV": {"r²SCAN": 0.21, "PBEsol": 0.16, "RPBE": 0.18}, "agreement": "The methods agree on the sign. In r²SCAN, PBEsol and RPBE the guest prefers the bulk. They span 0.05 eV, or 24% of the largest."}, "cohesion": {"method": "The cell is parted between its two materials by 13 Å of vacuum, with a dipole correction, and relaxed. The change in the work of separation is the guest's energy on the faces less that in its lowest form at the interface (Rice and Wang's measure), so a positive one strengthens it and a negative one embrittles it. This is ideal brittle parting, with no plasticity, and it matters only as far as the guest gathers there. r²SCAN relaxed 3 of the potential's forms on the faces. The two materials stay joined at the cell's second interface.", "lab_check": "This sort missed its lab check, of the sign of a guest's effect on adhesion. With the guest in the lowest form that counted on either face, r²SCAN (in some cases r²SCAN+rVV10) had the right sign in 12 of 13 cases where it lowers a measured adhesion, and in 6 of 11 where it raises one (3 of 11 before we found values on oxides' faces unsound, and stopped counting them). With the guest kept on the wire's face those were 9 of 13 and 9 of 11. Most of the measurements are loose, and a bare face can be far more reactive than a real one.", "doubts": ["Some of these results are doubtful; see the notes after them."], "with_the_guest_on_the_face_of_the_wire": {"form": "in place of Ir, 2.1 Å beneath the outermost plane of the face of Ir", "r²SCAN": {"site_without_the_guest": {"neighbours": "12 Ir at a mean 2.71 Å", "Voronoi_volume_A3": 14.0}, "guest_to_neighbours_A": {"Ir": [2.62, 2.62, 2.62, 2.69, 2.7, 2.7, 2.7, 2.7, 2.7, 2.76, 2.76, 2.76]}, "guest_Voronoi_volume_A3": 13.8, "largest_move_of_the_host_A": 0.03, "guest_Bader_charge_e": 1.27, "guest_Hirshfeld_moment_muB": 0.0, "change_in_work_function_eV": -0.04, "segregation_energy_eV": -0.27}, "PBEsol": {"guest_Hirshfeld_moment_muB": 0.0}, "RPBE": {"guest_Hirshfeld_moment_muB": 0.0}, "change_in_work_of_separation_eV_per_guest": {"r²SCAN": -0.48, "PBEsol": -0.4, "RPBE": -0.42}}, "with_the_guest_on_the_face_of_the_other_material": {"form": "added, 1.9 Å beyond the outermost plane of the face of TiN", "r²SCAN": {"guest_to_neighbours_A": {"Ti": [2.47, 2.47, 2.65]}, "largest_move_of_the_host_A": 0.09, "guest_Bader_charge_e": -0.87, "guest_Hirshfeld_moment_muB": 1.62, "change_in_work_function_eV": -0.37}, "PBEsol": {"guest_Hirshfeld_moment_muB": 0.54}, "RPBE": {"guest_Hirshfeld_moment_muB": 0.82}}, "notes_on_the_results": {"doubts": ["In r²SCAN, PBEsol and RPBE, on the faces, the cell without the guest is magnetic, and the guest can change its moments.", "The clean Ir parts more easily within itself, so this isn't where the joint would break, and its own atoms may also gain by staying on the other face."]}}, "structure": {"about": "The lowest form at the interface, relaxed in r²SCAN, in Å, from the guest outwards. The interface is normal to z.", "cell": [[10.875, 0.0, 0.0], [-5.437, 9.418, 0.0], [5.437, -3.139, 22.777]], "atoms": "Mo 0.00 0.00 0.00; Ir 2.68 0.00 -0.01; Ir 1.32 0.77 -2.20; Ir -1.38 2.31 -0.02; Ir 1.31 2.35 -0.02; Ir -1.34 -2.33 -0.04; Ir -1.37 0.76 -2.21; Ir -0.01 -1.56 -2.22; Ir -2.72 -0.01 0.00; Ir 1.37 -2.35 -0.04; Ir -1.32 -0.81 2.26; Ir -0.02 1.57 2.29; Ir 1.40 -0.82 2.26; Ir 0.05 -3.17 2.13; Ir -0.03 3.13 -2.22; Ir 2.71 -1.58 -2.23; Ir 2.67 1.63 2.26; Ir -2.74 -1.58 -2.23; Ir -2.79 1.52 2.27; Ti 0.34 -0.10 4.44; Ir 4.01 2.36 -0.04; Ir -2.69 -3.07 2.25; Ir -0.03 4.68 0.00; Ir 4.05 0.78 -2.23; Ir 2.68 3.13 -2.24; Ir -1.43 3.86 2.26; Ir -2.74 3.10 -2.24; Ir 1.34 -0.80 -4.45; Ir 4.07 -2.38 0.00; Ir -0.02 1.56 -4.45; Ir -4.12 2.31 -0.04; Ir -1.38 -0.78 -4.45; Ir -1.38 -3.92 -2.25; Ir 1.34 -3.93 -2.25; Ir -4.10 0.76 -2.24; Ir 4.06 -0.83 2.30; Ir 1.32 3.98 2.27; Ir 2.73 -3.22 2.25; Ir -4.13 -0.78 2.31; Ti -1.65 2.06 4.45; Ti -2.59 -0.85 4.45; Ti 1.24 2.70 4.45; Ti -0.57 -3.00 4.45; Ir 5.40 -0.01 0.00; Ir -2.74 4.66 -0.04; Ir 2.69 1.56 -4.47; Ir -0.01 -3.15 -4.46; Ir -2.76 1.56 -4.47; Ti 2.46 -2.26 4.46; Ti 3.34 0.54 4.44; N -0.88 -1.33 5.62; N -0.02 1.55 5.65; N 2.05 -0.59 5.62; Ir 5.41 -1.58 -2.22; Ir -4.16 3.87 2.12; Ir -1.37 3.90 -4.45; Ir 4.05 -0.80 -4.45; Ir 1.33 3.91 -4.45; Ir 4.05 -3.94 -2.23; Ir -2.74 -3.13 -4.45; Ir 2.71 -3.16 -4.44; Ir -4.10 -0.79 -4.45; Ir -5.55 1.57 2.24; N -2.91 0.83 5.63; Ti -4.56 1.30 4.45; N 1.19 -3.48 5.56; Ir 0.00 -0.01 -6.68; Ir -5.47 3.12 -2.24; Ir 5.44 -3.13 2.30; N 2.91 2.25 5.62; Ti -1.27 0.34 6.81; Ti 4.19 3.35 4.45; Ti 1.76 -5.12 4.45; N -2.09 3.74 5.62; Ti 0.80 -1.82 6.79; Ti 1.65 1.08 6.81; Ir -1.36 -2.33 -6.64; Ir 6.79 -2.34 0.00; Ir -4.10 3.90 -4.44; Ti 5.41 -1.59 4.46; Ir 1.38 -2.39 -6.65; Ir 2.70 -0.03 -6.68; Ir 1.32 2.36 -6.68; Ir -1.39 2.32 -6.68; Ir -5.46 4.70 -0.08; Ir -5.48 1.55 -4.45; Ir -2.76 -0.01 -6.68; N -1.71 -4.30 5.57; N 4.14 -2.77 5.60; N 5.03 0.11 5.60; Ti -0.45 3.24 6.82; Ti -2.13 -2.56 6.81; Ir 5.42 -3.15 -4.45; Ti 4.61 -4.45 4.44; Ti 3.74 -1.09 6.82; Ti -3.36 2.52 6.80; N -4.99 3.02 5.56; N 0.40 -0.13 8.06; Ir 6.76 -3.92 -2.23; Ir -4.14 2.31 -6.65; Ir 4.08 -2.38 -6.67; Ir -4.10 -2.34 -6.67; Ir -0.02 4.71 -6.68; Ir -6.83 3.99 2.12; Ti -0.02 -4.73 6.76; Ti 4.59 1.79 6.81; Ti 2.90 -3.98 6.81; N -2.53 -0.87 8.05; N -1.69 2.03 8.07; Ir -2.72 4.66 -6.64; N -0.44 -3.04 8.03; N 1.23 2.76 8.07; Ir -5.48 -0.02 -6.67; N 2.48 -2.30 8.04; N 3.33 0.60 8.05; Ir -6.83 3.92 -4.44; Ir 0.07 -1.59 -8.93; Ir -1.35 0.75 -8.99; Ir 1.34 0.81 -8.99; N 7.08 -2.10 5.60; N -4.61 1.31 8.04; Ir 8.11 -4.68 -0.04; Ti -0.85 -1.35 9.29; Ti -0.02 1.56 9.33; Ir -2.69 -1.54 -8.95; Ti 7.47 -3.82 4.45; Ir 2.72 -1.65 -8.94; Ir -0.05 3.11 -8.99; Ti 2.08 -0.61 9.29; Ti 5.82 -3.28 6.82; Ti 6.68 -0.39 6.82; N 4.17 3.49 8.03; N 1.65 -5.20 8.03; Ir -5.46 4.70 -6.61; N 6.23 -5.00 5.63; Ti -2.95 0.81 9.29; N 5.41 -1.59 8.05; Ir -6.87 2.34 -6.65; Ir -2.79 3.05 -8.93; Ir -4.17 0.79 -8.94; Ti 1.23 -3.51 9.28; Ti 2.91 2.29 9.29; N 4.56 -4.48 8.05; Ti 4.15 -2.78 9.27; Ti 5.01 0.11 9.27; Ir -1.37 5.42 -8.95; N -1.24 0.31 10.53; Ir -5.46 -1.58 -8.98; N 0.84 -1.84 10.47; N 1.66 1.13 10.53; Ir -5.53 3.15 -8.81; Ti -5.03 3.01 9.28; N -2.10 -2.58 10.46; N -0.49 3.23 10.53; Ir -4.09 5.41 -8.81; N 3.75 -1.07 10.49; Ti -0.93 -1.33 -11.13; Ti -0.02 1.56 -11.15; N -3.39 2.51 10.47; Ir -6.88 0.79 -8.95; Ti 2.05 -0.57 -11.12; Ti 3.31 -5.69 9.30; N -0.02 -4.72 10.44; Ti -2.90 0.82 -11.12; N 2.87 -4.00 10.46; Ir -8.18 4.74 -6.65; N 4.60 1.83 10.46; N 7.50 -3.77 8.04; Ti 7.92 -5.46 6.80; Ti 7.09 -2.08 9.27; Ti -2.07 3.79 -11.13; Ti -3.84 -2.09 -11.13; Ti 0.78 4.41 -11.12; Ti 4.16 -2.73 -11.13; Ti 6.24 -4.96 9.29; Ir -6.76 5.53 -8.81; N 5.80 -3.28 10.49; N 6.69 -0.40 10.49; Ti -4.91 2.96 -11.13; Ir -8.22 3.21 -8.93; Ti -5.83 0.08 -11.13; Ti -4.23 6.04 -11.13; Ti 9.18 -4.25 9.28; Ti -7.94 2.22 -11.13; Ir -9.49 5.54 -8.94; N 7.92 -5.42 10.47; Ti -7.24 5.09 -11.13"}, "run_times": ["relaxations with the learned potential PET-MAD, which propose the guest's sites, 3 runs (108 to 187 atoms): 116 to 188 s each on 16 vCPUs (AMD EPYC, Intel Xeon).", "r²SCAN relaxation, 4 runs (108 to 109 atoms): 135 to 540 s each on 8 vCPUs (AMD EPYC, Intel Xeon).", "r²SCAN single point, with a search for lower electronic states, in the DFT code, 8 runs (108 to 187 atoms): 302 to 6,078 s each on 16 vCPUs (AMD EPYC, Intel Xeon).", "PBEsol stresses of the perfect crystal, for its lattice, in the DFT code (1 atoms): 5 s on 16 vCPUs (AMD EPYC).", "PBEsol single point, with a search for lower electronic states, in the DFT code, 2 runs (108 to 187 atoms): 349 to 908 s each on 16 vCPUs (Intel Xeon).", "PBEsol single point, with a search for lower electronic states, in the DFT code, 3 runs (108 to 187 atoms): 21 to 77 s each on one H200.", "RPBE stresses of the perfect crystal, for its lattice, in the DFT code (1 atoms): 5 s on 16 vCPUs (AMD EPYC).", "RPBE single point, with a search for lower electronic states, in the DFT code, 2 runs (108 to 187 atoms): 298 to 1,279 s each on 16 vCPUs (Intel Xeon).", "RPBE single point, with a search for lower electronic states, in the DFT code, 3 runs (108 to 187 atoms): 22 to 76 s each on one H200.", "r²SCAN relaxation, 2 runs (187 atoms): 16 to 57 s each on one H200.", "r²SCAN relaxation, 8 runs (187 atoms): 234 to 453 s each on 16 vCPUs (AMD EPYC, Intel Xeon).", "r²SCAN single point, with a search for lower electronic states, in the DFT code (187 atoms): 132 s on one H200.", "r²SCAN single point, with a search for lower electronic states, in the DFT code, in which at least one calculation stopped for want of memory: 76 s on 16 vCPUs (AMD EPYC).", "r²SCAN single point, with a search for lower electronic states, in the DFT code (187 atoms): 2,041 s on 32 vCPUs (AMD EPYC).", "r²SCAN relaxation, 3 runs (187 to 188 atoms): 794 to 1,487 s each on 32 vCPUs (AMD EPYC, Intel Xeon).", "r²SCAN relaxation (188 atoms): 118 s on one H100.", "r²SCAN single point, with a search for lower electronic states, in the DFT code, 3 runs (187 to 188 atoms): 144 to 183 s each on one H100.", "PBEsol single point, with a search for lower electronic states, in the DFT code, 2 runs (187 to 188 atoms): 51 to 153 s each on one H100.", "RPBE single point, with a search for lower electronic states, in the DFT code, 2 runs (187 to 188 atoms): 58 to 136 s each on one H100."]}